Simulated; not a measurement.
{"formula": "YbPt2Si2", "space_group": "I4/mmm", "property": "a calculation that gave no result", "of": {"calculation": "a search for hops in a learned potential", "settings": {"ion": "Pt", "by": "vacancy"}}, "method": {"name": "a search for hops in a learned potential, for the crystal as relaxed in r²SCAN", "program": "UPET 0.3.1, and the DFT code"}, "notes": ["The remaining notes are on the crystal's structure and ground state.", "A real form can lie above another if it is made at high pressure or temperature. DFT can also misrank two forms, as r²SCAN puts rutile above anatase, and hcp Co above bcc.", "r²SCAN binds trivalent Yb too weakly, by about 0.6 eV for each Yb atom beyond its usual error, and divalent YbCl₂ by 0.4, in our tests against measurement. It also puts Yb's filled 4f levels too high, which narrows the gap of a compound of divalent Yb or closes it."], "caution": "The crystal's structure or ground state is in some doubt; see the notes after the results.", "structure": {"cell": {"a": 4.171, "c": 9.821}, "sites": [["Yb", "2a", 0, 0, 0], ["Pt", "4d", 0, 0.5, 0.25], ["Si", "4e", 0, 0, 0.3802]], "relaxed_in": "r²SCAN", "starting_structure": "a calculated one from the Materials Project"}, "ground_state": {"method": "r²SCAN", "program": "dft", "energy_above_hull_meV_per_atom": 60, "magnetic_order": "none"}, "notes_on_the_results": {"notes": ["No barrier is given for Pt by vacancies, since the lowest path that was found between Pt's own sites needs a hop of 2.95 Å, while Si's lie 2.45 Å from them, so that a cycle of jumps through those, which isn't tried, may be lower. So DFT had no sound path to calculate. The search ran in the learned potential PET-OMat, in a supercell of 45 atoms that repeats every 9.8 Å, with the crystal's lattice held. The vacancy and its saddles were then relaxed again in a cell of 270 atoms (17.2 Å), whose energies are given. In PET-OMat the perfect supercell is slightly unstable: relaxed from small random shifts, its atoms end up to 0.16 Å from their sites, and its energy falls by 1.1 meV per atom, or 0.05 eV in all. The hops are those of the distorted supercell, with one of each kind standing for the rest. Energies are counted from the vacancy's lowest form. The lowest hops are one of 2.95 Å along ⟨110⟩, with its saddle at 1.53 eV; one of 4.91 Å along c, at 1.69 eV. Of 4 candidate hops, 2 were followed to a saddle. As the potential relaxes them, without DFT, the hops that it followed to a saddle cross the crystal in the ab plane at 1.53 eV, which fails a check and may be far off. That figure doesn't count as a value. Every barrier, place, length and energy here, but the perfect crystal's, comes from structures that the learned potential relaxed and DFT didn't. Within one search, any second potential only recalculates the energies, with no atom moved, and its figures aren't given here.", "The remaining notes are on the crystal's structure and ground state.", "The crystal lies 60 meV per atom above another structure of this formula, one built by analogy with a form of ErPt₂Si₂, in space group P4/nmm.", "Spin–orbit coupling takes the ground state's density of states at the Fermi level from 0.79 to 1.20 per eV per atom. So large a change may come from a sharp peak, and is then unreliable."]}, "run_times": {"this_calculation": ["The learned potential PET-OMat, relaxations and nudged elastic bands for a vacancy's hops, then single points of the smaller cell in MACE-MPA-0 (44 atoms, at least 2 paths, minima and saddles relaxed again with 269 atoms): 2.3 min on 16 vCPUs (Intel Xeon)."]}}